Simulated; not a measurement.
{"formula": "ScMgIrSn", "space_group": "F-43m", "property": "relaxed structure and formation energy", "method": {"name": "r²SCAN", "program": "dft", "known_error": "On alloys and other crystals with few anions or none in our tests, it missed measured formation enthalpies by 0.05 eV per atom and volumes by 1.5% on average. Its competing phases and elements may have used any of our builds. Put on one zero, their energies agreed within 0.13 meV per atom in nine of ten, but about one magnetic run in fifty ended in another state."}, "notes": ["A learned potential took the relaxation's first steps, and DFT finished it. No distortion of lower symmetry was looked for, except any that an order of spins or orbitals brings, so the crystal may be unstable against one.", "The values with spin–orbit coupling rest on a further run, with no atom moved. All the others leave it out.", "The hull is built from a list of measured and predicted phases of these elements, in the same method. Most of those were relaxed by a learned potential and then loosely by DFT, which in a few left the potential's cell as it was.", "In our tests the cohesive energies of 22 transition metals missed by 0.4 eV per atom on average, and a compound carries its elements' errors in proportion.", "The formation energy is relative to hcp Sc (ferromagnetic in r²SCAN, unlike the real metal; the moments lower that metal by about 40 meV per Sc atom), hcp Mg, fcc Ir and grey Sn.", "Our list of phases has no other structure of this formula, so none was compared.", "In an intermetallic compound, boride, carbide or silicide of a transition metal, the gap in r²SCAN can be too wide as well as too narrow."], "values": {"formation_energy_eV_per_atom": -0.599, "energy_above_hull_meV_per_atom": 102, "cohesive_energy_eV_per_atom": 4.63, "band_gap_eV": 0.84, "gap_is_direct": false, "least_direct_gap_eV": 1.15, "density_g_per_cm3": 8.94, "volume_Å3_per_atom": 17.66, "magnetic_order": "none", "formation_energy_with_spin_orbit_eV_per_atom": -0.589, "band_gap_with_spin_orbit_eV": 0.85, "least_direct_gap_with_spin_orbit_eV": 1.12, "dimensions_of_bonding": 3, "is_polar": false, "nearest_neighbours_Å": {"Mg–Sn": 2.84, "Sc–Ir": 2.84, "Sc–Mg": 2.84}, "neighbours": {"Sc": "4 Mg at 2.84 Å, 4 Ir at 2.84 Å and 6 Sn at 3.28 Å", "Mg": "4 Sn at 2.84 Å, 4 Sc at 2.84 Å and 6 Ir at 3.28 Å", "Ir": "4 Sc at 2.84 Å, 4 Sn at 2.84 Å and 6 Mg at 3.28 Å", "Sn": "4 Mg at 2.84 Å, 4 Ir at 2.84 Å and 6 Sc at 3.28 Å"}, "lowest_mixture_of_other_formulas": [{"formula": "Mg2Sn", "space_group": "Fm-3m", "share_of_atoms": 0.375, "formation_energy_eV_per_atom": -0.26, "structure_is_from": "the Materials Project"}, {"formula": "ScIrSn", "space_group": "P-62m", "share_of_atoms": 0.375, "formation_energy_eV_per_atom": -0.862, "structure_is_by_analogy": true}, {"formula": "ScIr", "space_group": "Pm-3m", "share_of_atoms": 0.25, "formation_energy_eV_per_atom": -1.122, "structure_is_from": "the Materials Project"}], "energy_above_that_mixture_meV_per_atom": 102}, "structure": {"cell": {"a": 6.562}, "sites": [["Sc", "4a", 0, 0, 0], ["Mg", "4c", 0.25, 0.25, 0.25], ["Ir", "4d", 0.75, 0.75, 0.75], ["Sn", "4b", 0.5, 0.5, 0.5]], "relaxed_in": "r²SCAN", "before_relaxation": {"source": "a calculated one from the Open Quantum Materials Database", "space_group": "F-43m", "cell": {"a": 6.601}, "sites": [["Sc", "4a", 0, 0, 0], ["Mg", "4c", 0.25, 0.25, 0.25], ["Ir", "4d", 0.75, 0.75, 0.75], ["Sn", "4b", 0.5, 0.5, 0.5]]}}, "notes_on_the_results": {"notes": ["No moments survive from a start with parallel spins.", "The band gap is indirect, from a point near k = (0.29, 0.29, 0) to L. The least direct gap lies at L. Here k is in the reciprocal axes of the conventional cell."]}, "run_times": {"relaxation_and_ground_state": ["The learned potential PET-MAD, first guess at the structure, which DFT may not use (4 atoms): 12 s on 4 vCPUs (AMD EPYC).", "r²SCAN single point, 3 runs (4 atoms): from 5 s (6×6×6 k-mesh) to 7 s (8×8×8 k-mesh) on 4 vCPUs (AMD EPYC), summing to 18 s.", "r²SCAN relaxation (4 atoms, 7×7×7 k-mesh, 4 steps): 7 s on 4 vCPUs (AMD EPYC).", "r²SCAN single point with band energies, 3 runs (4 atoms, 7×7×7 k-mesh): from 6 s (bands at 19 k-points) to 7 s (bands at 73 k-points) on 4 vCPUs (AMD EPYC), summing to 19 s.", "r²SCAN+SOC single point with band energies (4 atoms, 6×6×6 k-mesh, bands at 8 k-points): 8 s on 4 vCPUs (AMD EPYC).", "Together these used 4.3 vCPU-minutes."]}}